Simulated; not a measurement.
{"material": "amorphous Zn₇₁Ga₂₉ oxide", "family": "amorphous oxide semiconductors", "design": {"base": "Zn", "second": "Ga", "second_percent": 29, "third": null, "third_percent": 0, "fourth": null, "fourth_percent": 0}, "nominal_atomic_percent": {"Ga": 13.52, "O": 53.38, "Zn": 33.1}, "method": "One cell of this glass, which learned potentials quenched from the melt and DFT then relaxed. One cell's values scatter about the glass's. Springs kept the hot anions from pairing. So fast a quench leaves more disorder than a real glass has, and the composition may really crystallise or unmix. VASP then calculated the cells in r²SCAN+rVV10 at one k-point, without spin. A cell counts as relaxed if no force is over 0.15 eV/Å. A learned potential proposes how the ions follow a strain or a field, and directions in which it slides are pinned. That can leave one cell's modulus a fifth too high. The moduli are Voigt's averages, an upper bound. Neighbours are counted within 1.32 times the cation's usual distance to its three nearest anions, and their means are over the cations. The mean bond length averages each kind of bond's median. The formation energy is from the elements' crystals and molecules, whose runs had their own cutoff and k-meshes, with no correction. The electrons' responses are plain r²SCAN's. ε∞ is from our DFT code, by perturbation theory on a 3×3×3 mesh, with the cells as VASP had relaxed them. The ions' part of κ is VASP's, with Born charges from a finite field at one k-point. The spectrum is VASP's, of independent electrons on a 3×3×3 mesh, with the empty bands raised by HSE06's shift. Tauc's line is fitted where α is 30,000 to 200,000 per cm, and no gap is given where it ends well below the cells' lowest transitions. The index is at 633 nm, from our DFT code's ε∞, with that spectrum's dispersion.", "check_against_measurements": {"summary": "Against measurements on dense films and bulk glasses of oxides and oxynitrides, this method's mean error, and its root-mean-square error in a change, were: density 1% low and 5% (45 cases); Young's modulus 18% low and 21% (29 cases); index 1% high and 3% (34 cases); dielectric constant κ 3% low and 37% (76 cases); Tauc gap 13% low and 23% (31 cases, and 1 with no value). Over amorphous materials of all sorts, they were 1% high and 2% for 50 bond lengths, and 1% high and 13% for 53 coordination numbers. No formation energy or thermal conductivity was compared. Those cases had ε∞ from VASP's finite field at one k-point, so the index and κ with our DFT code's ε∞ haven't been compared with measurements.", "properties": {"density": {"bar": "met", "least_change_taken_as_resolved": "12%"}, "Young's modulus": {"bar": "missed, with an error in a change of 21% (23% among films), against a bar of 11% and 64% for predicting no change", "least_change_taken_as_resolved": "26%"}, "refractive index": {"bar": "missed, with an error in a change of 4.1% among films, against a bar of 3.5% and 19% for predicting no change", "least_change_taken_as_resolved": "7%"}, "dielectric constant κ": {"bar": "missed, with an error in a change of 37% (45% among films), against a bar of 15% and 90% for predicting no change", "least_change_taken_as_resolved": "57%"}, "mean bond length": {"bar": "missed, with an error in a change of 2.7% among films, against a bar of 2% and 22% for predicting no change", "least_change_taken_as_resolved": "4%"}, "mean coordination number": {"bar": "missed, with an error in a change of 13% (15% among films), against a bar of 10% and 69% for predicting no change", "least_change_taken_as_resolved": "17%"}}}, "atoms_in_the_cell": {"Ga": 14, "O": 55, "Zn": 34}, "density_g_per_cm3": 5.246, "youngs_modulus_gpa": 79.101, "mean_coordination": 4.167, "mean_bond_length_angstrom": 1.95, "formation_energy_ev_per_atom": -1.693, "static_dielectric_constant": 12.732, "refractive_index": 2.008, "bulk_modulus_gpa": 81.501, "shear_modulus_gpa": 29.554, "electronic_dielectric_constant": 3.847, "hse06_gap_between_levels_at_gamma_ev": 2.847, "failures": [], "structure_from_the_learned_potential": {"cubic_cell_side_angstrom": 10.94, "positions_angstrom": {"Ga": [[0.49, 4.635, 3.57], [8.033, 9.396, 3.324], [1.383, 5.465, 0.37], [3.769, 1.697, 10.44], [6.009, 9.351, 8.534], [0.01, 4.948, 8.392], [3.77, 7.387, 0.877], [1.739, 6.305, 6.04], [2.844, 9.668, 9.394], [9.853, 7.002, 4.775], [6.678, 1.237, 9.414], [1.075, 0.356, 7.128], [3.832, 5.789, 3.86], [7.565, 5.217, 1.266]], "O": [[10.495, 4.294, 5.226], [10.248, 6.012, 3.297], [4.28, 8.806, 8.68], [6.965, 3.744, 5.742], [2.678, 8.777, 0.365], [2.773, 10.709, 7.661], [6.494, 1.646, 3.356], [1.19, 2.787, 3.746], [5.432, 7.47, 0.201], [3.796, 7.292, 2.747], [3.721, 2.575, 8.844], [6.18, 4.666, 0.169], [7.523, 6.045, 8.95], [9.138, 9.054, 7.677], [8.63, 1.434, 6.324], [0.927, 4.338, 1.748], [7.783, 10.264, 4.939], [9.514, 3.852, 7.954], [0.845, 4.321, 9.933], [4.709, 5.34, 8.212], [7.292, 9.21, 9.791], [7.565, 10.119, 1.674], [4.615, 9.775, 5.155], [8.459, 1.031, 9.778], [2.545, 0.276, 10.517], [4.505, 10.618, 2.527], [10.683, 1.652, 0.805], [1.355, 10.662, 2.724], [4.936, 1.848, 5.791], [6.332, 8.071, 7.148], [0.178, 6.863, 0.448], [0.261, 7.371, 5.93], [1.85, 1.925, 6.604], [6.644, 8.175, 3.674], [4.293, 4.189, 3.016], [3.181, 5.732, 0.285], [2.067, 5.449, 4.419], [7.23, 4.906, 3.008], [1.247, 8.88, 8.947], [10.269, 9.936, 10.933], [9.584, 0.513, 3.166], [8.251, 7.001, 0.966], [6.129, 0.185, 7.969], [6.77, 2.859, 8.465], [1.582, 4.987, 7.364], [10.201, 6.606, 8.581], [8.922, 4.504, 0.106], [5.505, 1.064, 10.818], [9.689, 8.537, 3.542], [8.379, 6.426, 5.701], [10.872, 0.722, 8.507], [5.151, 5.941, 5.118], [3.403, 2.754, 0.904], [3.089, 7.447, 6.341], [0.136, 10.331, 5.884]], "Zn": [[2.645, 3.098, 2.58], [7.917, 4.143, 9.352], [6.085, 3.532, 3.901], [5.747, 6.126, 9.777], [4.715, 8.835, 3.415], [9.947, 7.278, 1.923], [0.079, 10.069, 3.985], [9.154, 6.478, 10.198], [4.812, 6.791, 6.876], [0.392, 1.402, 2.652], [9.165, 10.469, 6.377], [10.507, 3.468, 0.4], [4.54, 4.312, 1.001], [3.697, 1.522, 7.185], [8.169, 7.267, 7.56], [6.702, 1.709, 6.596], [6.393, 9.108, 5.571], [0.533, 0.571, 10.33], [8.77, 4.324, 6.051], [2.799, 10.363, 1.574], [6.901, 6.304, 4.318], [0.793, 3.064, 5.761], [0.003, 8.265, 7.667], [0.688, 8.578, 10.762], [3.016, 4.3, 8.495], [5.879, 4.195, 7.236], [6.058, 0.59, 1.702], [3.477, 9.264, 6.633], [6.986, 8.51, 0.59], [8.192, 1.243, 4.297], [9.36, 1.896, 8.172], [9.251, 0.237, 1.155], [9.011, 10.047, 9.398], [4.887, 0.639, 4.316]]}}, "structure_relaxed_by_dft": {"cubic_cell_side_angstrom": 10.889, "positions_angstrom": {"Ga": [[0.466, 4.59, 3.544], [8.016, 9.395, 3.305], [1.395, 5.429, 0.358], [3.744, 1.685, 10.395], [6.003, 9.288, 8.486], [0.001, 4.94, 8.326], [3.754, 7.336, 0.874], [1.723, 6.279, 5.995], [2.847, 9.594, 9.355], [9.79, 6.936, 4.722], [6.649, 1.221, 9.368], [1.087, 0.355, 7.109], [3.811, 5.766, 3.854], [7.556, 5.199, 1.266]], "O": [[10.427, 4.302, 5.217], [10.158, 5.947, 3.231], [4.279, 8.717, 8.648], [6.911, 3.722, 5.727], [2.657, 8.716, 0.346], [2.794, 10.67, 7.653], [6.465, 1.652, 3.338], [1.169, 2.757, 3.756], [5.425, 7.423, 0.227], [3.749, 7.265, 2.741], [3.688, 2.583, 8.819], [6.183, 4.616, 0.154], [7.481, 6.023, 8.918], [9.077, 9.028, 7.625], [8.614, 1.462, 6.29], [0.946, 4.292, 1.727], [7.731, 10.24, 4.929], [9.448, 3.841, 7.934], [0.919, 4.294, 9.831], [4.638, 5.314, 8.198], [7.269, 9.186, 9.762], [7.519, 10.103, 1.658], [4.595, 9.741, 5.123], [8.43, 1.04, 9.768], [2.531, 0.259, 10.482], [4.477, 10.58, 2.504], [10.649, 1.638, 0.814], [1.36, 10.592, 2.725], [4.905, 1.878, 5.752], [6.318, 8.015, 7.108], [0.175, 6.811, 0.424], [0.253, 7.35, 5.858], [1.851, 1.921, 6.578], [6.622, 8.146, 3.635], [4.275, 4.164, 3.013], [3.199, 5.674, 0.248], [2.039, 5.419, 4.371], [7.201, 4.874, 3.003], [1.238, 8.841, 8.875], [10.217, 9.871, 0.01], [9.525, 0.484, 3.156], [8.22, 6.983, 0.954], [6.098, 0.179, 7.909], [6.711, 2.841, 8.418], [1.565, 4.933, 7.282], [10.151, 6.605, 8.51], [8.913, 4.489, 0.096], [5.47, 1.029, 10.762], [9.654, 8.493, 3.515], [8.322, 6.393, 5.673], [10.818, 0.708, 8.483], [5.123, 5.903, 5.122], [3.402, 2.714, 0.937], [3.067, 7.429, 6.289], [0.156, 10.241, 5.881]], "Zn": [[2.633, 3.076, 2.601], [7.837, 4.119, 9.329], [6.036, 3.519, 3.91], [5.701, 6.099, 9.729], [4.699, 8.805, 3.378], [9.914, 7.278, 1.9], [0.113, 9.971, 3.985], [9.117, 6.469, 10.137], [4.773, 6.775, 6.882], [0.378, 1.375, 2.668], [9.122, 10.443, 6.333], [10.475, 3.444, 0.396], [4.555, 4.261, 1.01], [3.693, 1.542, 7.165], [8.159, 7.218, 7.522], [6.675, 1.702, 6.561], [6.366, 9.044, 5.532], [0.544, 0.549, 10.299], [8.702, 4.295, 6.038], [2.786, 10.319, 1.551], [6.858, 6.278, 4.297], [0.823, 3.122, 5.782], [0.009, 8.282, 7.56], [0.678, 8.523, 10.685], [2.93, 4.315, 8.578], [5.778, 4.159, 7.196], [6.028, 0.614, 1.691], [3.461, 9.236, 6.591], [6.948, 8.492, 0.612], [8.16, 1.271, 4.28], [9.334, 1.903, 8.152], [9.187, 0.258, 1.123], [8.991, 9.998, 9.347], [4.86, 0.647, 4.291]]}}, "run_times": ["r²SCAN response to a field in our DFT code, 4 runs (103 atoms): 25 to 29 s each on one H100."]}